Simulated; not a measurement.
{"formula": "Sc2AsP", "space_group": "P4/mmm", "property": "optical response and colour of a metal", "method": {"name": "r²SCAN", "program": "dft", "known_error": "In our tests on 21 metals, its reflectance near 633 nm missed the measured one by 4 percentage points in the median, but by 19 to 28 in copper, TiN and AuAl₂, and in an earlier test by 38 in VN."}, "notes": ["The spectrum is that of independent particles, without local fields or spin–orbit coupling. The free electrons' damping isn't calculated, but taken as 0.1 eV. The transitions between bands are smeared by 0.1 eV, and their lifetimes, which would smooth peaks and dips, are left out.", "A reflectance is a flat surface's at normal incidence, and the colour is that of its mirror reflection in daylight. They and ε are means over polarisations. The film is free-standing and has that mean ε, and the sunlight is AM1.5G. The sphere is far smaller than the wavelength, and a value for a range is a mean over photon energy.", "The lowest plasmon is taken as the first energy at which ε₁ rises through zero with an ε₂ under 2, or under 5 if that zero is sharp. The strongest peak of energy loss can lie far higher."], "caution": "The crystal's structure or ground state is in some doubt; see the notes after the results.", "values": {"unscreened_plasma_energy_of_free_electrons_eV": 2.45, "least_unscreened_plasma_energy_over_polarisations_eV": 2.39, "polarisation_of_plasmon_and_onset": "none, as they are those of the mean ε", "lowest_plasmon_eV": 0.64, "interband_onset_eV": null, "width_of_clear_window_above_plasmon_eV": 0.0, "reflectance_percent": {"450 nm": 40, "550 nm": 41, "633 nm": 42, "650 nm": 43}, "permittivity_at_633_nm": {"ε1": 8.3, "ε2": 14}, "interband_ε2": {"0.5 eV": 3.5, "0.75 eV": 0.71, "1 eV": 3.5, "1.25 eV": 16, "1.5 eV": 16, "2 eV": 14, "3 eV": 12, "5 eV": 9.4}, "colour_CIELAB": {"L*": 70, "a*": 0, "b*": 2, "C*": 2}, "sunlight_absorbed_by_an_opaque_piece_percent": 58, "daylight_through_a_10_nm_film_percent": 32, "width_of_hyperbolic_range_eV": 0.0, "absorption_of_a_small_sphere_in_water_um2_per_um3": {"400 to 700 nm": 13, "700 to 1350 nm": 3.8}, "mean_interband_ε2_from_800_to_2500_nm": 7.8}, "structure": {"cell": {"a": 3.817, "c": 5.398}, "sites": [["Sc", "1a", 0, 0, 0], ["Sc", "1d", 0.5, 0.5, 0.5], ["As", "1b", 0, 0, 0.5], ["P", "1c", 0.5, 0.5, 0]], "relaxed_in": "r²SCAN", "starting_structure": "a calculated one from the Alexandria database"}, "ground_state": {"method": "r²SCAN", "program": "dft", "energy_above_hull_meV_per_atom": 11, "magnetic_order": "none"}, "notes_on_the_results": {"notes": ["The free electrons' plasma energy is 2.45 eV (2.4 across c and 2.6 along c). With the transitions between bands, the lowest plasmon lies at 0.64 eV, where the mean ε₁ rises through zero and ε₂, with the free electrons' part, is 3.6. With such a loss a zero counts only if its width is under a fifth of its energy, and this one's width is 0.11 eV, which depends on the assumed damping.", "Up to 8 eV, the mean ε₂ of the transitions between bands has local peaks of 16 at 1.4 eV and 8.0 at 7.1 eV. It is already over 1 at 0.3 eV, the lowest energy that is looked at, so no onset is given. But it falls under 1 higher up. Counting only energies below 5 eV, it stays there longest from 0.70 eV, and that stretch ends at 0.92 eV. It is over 1 at the plasmon, so no clear window, in which it would stay under 1, opens there.", "Between 0.5 and 5 eV, a small sphere of it in water absorbs with its most prominent peak at 0.60 eV, where its cross-section for each volume is 14 μm² per μm³ and ε is −3.1 + 4.5i for the polarisation that absorbs most. By 5 eV that cross-section has risen further, to 56. The sphere's plasmon needs ε₁ near −3.5 and a small ε₂.", "The remaining notes are on the crystal's structure and ground state.", "Another structure of this formula, one from Alexandria in space group R-3m, lies 7 meV per atom below the crystal."]}, "run_times": {"this_property": ["r²SCAN single point with independent-particle optics (4 atoms, 720 k-points, 180-point k-mesh for the optics, 57 bands, k·p interpolation between the k-points): 14 s on 4 vCPUs (AMD EPYC)."]}}